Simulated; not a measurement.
{"formula": "HfZr2In", "space_group": "P4/mmm", "property": "optical response and colour of a metal", "method": {"name": "r²SCAN", "program": "dft", "known_error": "In our tests on 21 metals, its reflectance near 633 nm missed the measured one by 4 percentage points in the median, but by 19 to 28 in copper, TiN and AuAl₂, and in an earlier test by 38 in VN."}, "notes": ["The spectrum is that of independent particles, without local fields or spin–orbit coupling. The free electrons' damping isn't calculated, but taken as 0.1 eV. The transitions between bands are smeared by 0.1 eV, and their lifetimes, which would smooth peaks and dips, are left out.", "A reflectance is a flat surface's at normal incidence, and the colour is that of its mirror reflection in daylight. They and ε are means over polarisations. The film is free-standing and has that mean ε, and the sunlight is AM1.5G. The sphere is far smaller than the wavelength, and a value for a range is a mean over photon energy. The dip is the lowest clear local minimum from 390 to 750 nm, and its place is only rough.", "The lowest plasmon is taken as the first energy at which ε₁ rises through zero with an ε₂ under 2, or under 5 if that zero is sharp. The strongest peak of energy loss can lie far higher. Over 8 eV ε₁ often grazes zero, so the plasmon can be many eV wide, and another zero could have counted. Its energy hasn't been tested against measurement."], "caution": "The crystal's structure or ground state is in some doubt; see the notes after the results.", "values": {"unscreened_plasma_energy_of_free_electrons_eV": 4.43, "least_unscreened_plasma_energy_over_polarisations_eV": 4.24, "polarisation_of_plasmon_and_onset": "none, as they are those of the mean ε", "lowest_plasmon_eV": 15.58, "interband_onset_eV": null, "reflectance_percent": {"450 nm": 48, "550 nm": 52, "633 nm": 55, "650 nm": 55}, "permittivity_at_633_nm": {"ε1": 0.0, "ε2": 22}, "dip_in_reflectance": {"wavelength_nm": 440, "reflectance_percent": 47}, "interband_ε2": {"0.5 eV": 21, "0.75 eV": 35, "1 eV": 27, "1.25 eV": 29, "1.5 eV": 30, "2 eV": 22, "3 eV": 19, "5 eV": 10}, "colour_CIELAB": {"L*": 78, "a*": 3, "b*": 5, "C*": 6}, "sunlight_absorbed_by_an_opaque_piece_percent": 43, "daylight_through_a_10_nm_film_percent": 25, "width_of_hyperbolic_range_eV": 0.0, "absorption_of_a_small_sphere_in_water_um2_per_um3": {"400 to 700 nm": 14, "700 to 1350 nm": 4.8}, "mean_interband_ε2_from_800_to_2500_nm": 29}, "structure": {"cell": {"a": 3.163, "c": 9.075}, "sites": [["Hf", "1a", 0, 0, 0], ["Zr", "2h", 0.5, 0.5, 0.2483], ["In", "1b", 0, 0, 0.5]], "relaxed_in": "r²SCAN", "starting_structure": "a calculated one from the Alexandria database"}, "ground_state": {"method": "r²SCAN", "program": "dft", "energy_above_hull_meV_per_atom": 50, "magnetic_order": "none"}, "notes_on_the_results": {"notes": ["The free electrons' plasma energy is 4.43 eV (4.5 across c and 4.2 along c). The mean ε₁ first rises through zero at 1.04 eV, but with an ε₂ of 28 that is too damped to count as a plasmon. The lowest zero that is sharp, or has little loss, is the plasmon at 15.58 eV.", "Up to 8 eV, the mean ε₂ of the transitions between bands has local peaks of 37 at 0.8 eV, 32 at 1.4 eV and 19 at 3.0 eV. It is already over 1 at 0.3 eV, the lowest energy that is looked at, so no onset is given. A clear window, in which it stays under 1 just above the plasmon, is looked for only where the plasmon lies under 5 eV.", "At 633 nm, by axis, ε is 0.23 + 23i across c and −0.46 + 20i along c.", "The absorption of a small sphere of it in water has no strong, clear peak between 0.5 and 5 eV, but rises to 54 μm² per μm³ by 5 eV. The sphere's plasmon needs ε₁ near −3.5 and a small ε₂.", "From 2.31 eV to 2.76 eV, ε₁ is negative for one polarisation and positive for another, and that is the widest of several such stretches. But to count as hyperbolic it has to be larger in size than ε₂ in both, and no such range is 0.05 eV wide. Within that stretch it comes nearest at 2.56 eV, where ε is 5.9 + 16i across c and −4.3 + 12i along c.", "The remaining notes are on the crystal's structure and ground state.", "Another structure of this formula, one from OQMD in space group P4/mmm too but with its atoms arranged differently, lies 44 meV per atom below the crystal."]}, "run_times": {"this_property": ["r²SCAN single point with independent-particle optics (4 atoms, 726 k-points, 363-point k-mesh for the optics, 75 bands, k·p interpolation between the k-points): 46 s on 4 vCPUs (Intel Xeon)."]}}